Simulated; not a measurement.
{"formula": "Sr8In", "space_group": "I4/mmm", "property": "orbital make-up of the electronic states", "method": {"name": "r²SCAN, with Löwdin's projections of the states", "program": "our DFT code", "known_error": "In our tests on 61 crystals, our DFT code and VASP agreed within 0.05 eV on a centre and 1 point on a share nine times in ten, but another choice of orbitals often changes a share by 10 to 60% of itself, and typically moves a centre by 0.1 eV, or by 0.3 for an early metal's d and 0.7 for a metal's p."}, "notes": ["Our DFT code projects the states on free atoms' orbitals, made orthogonal by Löwdin's method, and our own script averages over energy, so counts and shares are approximate.", "A shell's centre is the mean energy of the middle 80% of its filled states, over all its element's atoms, and its marks are the means around their 10% and 90% points. Its count includes its share of the bonds, so a formally empty shell has one too.", "Energies are from the Fermi level, and states are counted down to −17 eV. A shell may have gaps between its marks, so its centre is a mean and needn't be a level. Weight in a distant band can pull a mark far out, and the centre too.", "Densities of states are of both spins, and are converged to about 5%, except beside narrow peaks and in dips. Those at the Fermi level are averaged over about 0.1 eV, so beside a steep edge they take in its tail.", "The rest of the states lies in shells that aren't named, such as most elements' outer s, or in no orbital, as between the atoms. Most metals' empty p shells aren't projected on, so their neighbours' counts and shares take in part of that weight.", "The empty d shell of Sr is projected on for the shares, and not for the counts.", "The d shell of Sr is wide enough to take in part of the neighbours' states, so its weight at the Fermi level can be too high.", "These states are calculated without spin–orbit coupling, which would split In 5p."], "caution": "The crystal's structure or ground state is in some doubt; see the notes after the results.", "structure": {"cell": {"a": 12.331, "c": 5.757}, "sites": [["Sr", "8h", 0.3465, 0.3465, 0], ["Sr", "8i", 0.3205, 0, 0], ["In", "2a", 0, 0, 0]], "relaxed_in": "r²SCAN", "starting_structure": "a calculated one from the Alexandria database"}, "values": {"filled_shells": {"In 5s": {"electrons_per_atom": 1.8, "centre_eV": -4.8, "lower_mark_eV": -5.2, "upper_mark_eV": -2.4}, "In 5p": {"electrons_per_atom": 3.7, "centre_eV": -0.83, "lower_mark_eV": -2.0, "upper_mark_eV": -0.2}}, "states_at_the_fermi_level_per_eV_per_atom": 0.78, "mean_states_per_eV_per_atom_in_ranges_from_the_fermi_level": {"−1.5 to 0 eV": 0.84, "−0.3 to 0 eV": 0.82, "0 to 0.3 eV": 0.9, "0 to 1.5 eV": 1.4}, "shares_at_the_fermi_level_percent": {"Sr 4d": 69, "In 5p": 12, "the rest": 18}, "states_at_the_fermi_level_per_eV_per_atom_of_its_element": {"Sr 4d": 0.61, "In 5s": 0.021, "In 5p": 0.86}}, "ground_state": {"method": "r²SCAN", "program": "our DFT code", "energy_above_hull_meV_per_atom": 84, "magnetic_order": "none"}, "notes_on_the_results": {"notes": ["Within 1.5 eV of the Fermi level the density of states, per eV and atom and averaged over about 0.1 eV, is highest (2.21) at +1.05 eV. Within 1.5 eV of the Fermi level it is lowest (0.51) at −1.00 eV.", "The remaining notes are on the crystal's structure and ground state.", "Started from a learned potential's guess instead, DFT relaxes the crystal into another form, with space group I4/mmm and 50.03 Å³ per atom, which is 21 meV per atom lower, and which the energy above the hull doesn't count."]}, "run_times": {"this_property": ["Our DFT code, r²SCAN single point with density of states, 2 runs (9 atoms, 7×7×7 k-mesh, 13×13×13 k-mesh for the density of states): 53 to 55 s each on 16 vCPUs (AMD EPYC).", "Of these, the runs added for the analysis of the shells (methods run: r²SCAN) used 14 vCPU-minutes.", "Of these, the runs added for the analysis of the Fermi level (methods run: r²SCAN) used 15 vCPU-minutes.", "A calculation may also rest on runs that weren't added for it."]}}